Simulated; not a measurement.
{"material": "amorphous In₅₁Sn₃₃Hf₁₆ oxide", "family": "amorphous oxide semiconductors", "design": {"base": "In", "second": "Hf", "second_percent": 16, "third": "Sn", "third_percent": 33, "fourth": null, "fourth_percent": 0}, "nominal_atomic_percent": {"Hf": 5.83, "In": 18.58, "O": 63.57, "Sn": 12.02}, "method": "One cell of this glass, which learned potentials quenched from the melt and DFT then relaxed. One cell's values scatter about the glass's. Springs kept the hot anions from pairing. So fast a quench leaves more disorder than a real glass has, and the composition may really crystallise or unmix. VASP then calculated the cells in r²SCAN+rVV10 at one k-point, without spin. A cell counts as relaxed if no force is over 0.15 eV/Å. A learned potential proposes how the ions follow a strain or a field, and directions in which it slides are pinned. That can leave one cell's modulus a fifth too high. The moduli are Voigt's averages, an upper bound. Neighbours are counted within 1.32 times the cation's usual distance to its three nearest anions, and their means are over the cations. The mean bond length averages each kind of bond's median. The formation energy is from the elements' crystals and molecules, whose runs had their own cutoff and k-meshes, with no correction. The electrons' responses are plain r²SCAN's. The spectrum is of independent electrons on a finer mesh, with the empty bands raised by HSE06's shift. Tauc's line is fitted where α is 30,000 to 200,000 per cm, and no gap is given where it ends well below the cells' lowest transitions. The index is at 633 nm, from ε∞ in a finite field, with that spectrum's dispersion.", "check_against_measurements": {"summary": "Against measurements on dense films and bulk glasses of oxides and oxynitrides, this method's mean error, and its root-mean-square error in a change, were: density 1% low and 5% (45 cases); Young's modulus 18% low and 21% (29 cases); index 1% high and 3% (34 cases); dielectric constant κ 3% low and 37% (76 cases); Tauc gap 13% low and 23% (31 cases, and 1 with no value). Over amorphous materials of all sorts, they were 1% high and 2% for 50 bond lengths, and 1% high and 13% for 53 coordination numbers. No formation energy or thermal conductivity was compared.", "properties": {"density": {"bar": "met", "least_change_taken_as_resolved": "12%"}, "Young's modulus": {"bar": "missed, with an error in a change of 21% (23% among films), against a bar of 11% and 64% for predicting no change", "least_change_taken_as_resolved": "26%"}, "refractive index": {"bar": "missed, with an error in a change of 4.1% among films, against a bar of 3.5% and 19% for predicting no change", "least_change_taken_as_resolved": "7%"}, "dielectric constant κ": {"bar": "missed, with an error in a change of 37% (45% among films), against a bar of 15% and 90% for predicting no change", "least_change_taken_as_resolved": "57%"}, "mean bond length": {"bar": "missed, with an error in a change of 2.7% among films, against a bar of 2% and 22% for predicting no change", "least_change_taken_as_resolved": "4%"}, "mean coordination number": {"bar": "missed, with an error in a change of 13% (15% among films), against a bar of 10% and 69% for predicting no change", "least_change_taken_as_resolved": "17%"}}}, "atoms_in_the_cell": {"Hf": 6, "In": 18, "O": 63, "Sn": 12}, "density_g_per_cm3": 7.258, "youngs_modulus_gpa": 117.999, "mean_coordination": 5.806, "mean_bond_length_angstrom": 2.115, "formation_energy_ev_per_atom": -2.132, "bulk_modulus_gpa": 120.44, "shear_modulus_gpa": 44.138, "failures": [], "structure_from_the_learned_potential": {"cubic_cell_side_angstrom": 10.878, "positions_angstrom": {"Hf": [[6.734, 9.294, 6.313], [4.246, 2.159, 7.653], [6.305, 6.625, 8.49], [0.953, 5.269, 5.942], [1.744, 10.571, 7.53], [4.671, 9.547, 8.844]], "In": [[7.888, 5.521, 5.796], [5.378, 3.426, 10.582], [7.954, 10.465, 9.386], [7.478, 2.328, 7.625], [8.797, 7.422, 10.639], [0.124, 7.418, 2.407], [0.242, 4.621, 1.034], [4.049, 3.502, 4.729], [3.771, 0.104, 4.475], [1.327, 7.664, 9.067], [9.61, 5.013, 8.468], [8.849, 10.656, 2.058], [6.993, 4.89, 2.509], [5.763, 8.184, 0.658], [2.749, 9.324, 1.52], [9.344, 2.84, 3.817], [4.67, 6.616, 5.533], [1.138, 1.887, 4.898]], "O": [[10.164, 7.062, 8.962], [1.493, 7.125, 6.785], [1.194, 8.753, 0.134], [7.793, 7.487, 7.038], [0.601, 4.12, 7.719], [8.409, 4.023, 7.117], [4.918, 10.024, 10.836], [7.443, 3.544, 4.159], [9.922, 6.07, 6.501], [5.078, 5.187, 3.699], [0.092, 3.645, 4.841], [1.64, 3.152, 0.424], [1.39, 8.934, 3.081], [5.834, 2.309, 8.9], [4.728, 7.561, 9.69], [10.017, 0.841, 3.8], [4.28, 4.786, 1.024], [7.116, 8.395, 9.786], [0.271, 9.378, 8.204], [6.117, 7.976, 4.742], [2.992, 1.918, 5.953], [3.29, 7.257, 4.152], [2.052, 0.331, 0.764], [3.666, 0.352, 8.101], [7.284, 1.041, 2.868], [7.868, 5.808, 9.438], [10.586, 8.895, 5.495], [2.53, 9.817, 5.736], [9.463, 9.579, 10.556], [9.565, 3.461, 1.869], [7.009, 6.828, 1.624], [7.164, 3.623, 0.758], [8.706, 1.616, 9.163], [5.658, 2.698, 6.203], [4.295, 10.246, 2.584], [5.116, 5.129, 9.367], [5.217, 8.216, 7.269], [2.687, 3.708, 3.045], [2.743, 9.086, 8.607], [6.321, 10.497, 8.053], [3.839, 7.387, 1.292], [4.538, 1.884, 0.905], [1.872, 5.798, 9.768], [8.693, 9.863, 7.236], [9.922, 6.311, 1.03], [3.132, 3.155, 8.889], [10.112, 1.004, 0.844], [2.156, 1.019, 3.376], [8.054, 9.602, 4.687], [10.223, 3.716, 10.1], [5.631, 10.814, 5.416], [7.398, 0.721, 0.353], [9.309, 8.663, 2.451], [0.642, 6.464, 4.294], [4.827, 1.896, 3.659], [8.184, 6.158, 3.87], [0.969, 1.003, 9.094], [5.976, 5.59, 6.733], [6.853, 9.466, 1.962], [0.305, 0.696, 6.362], [8.196, 1.39, 5.833], [1.626, 5.996, 1.744], [2.993, 4.963, 5.761]], "Sn": [[5.75, 0.355, 1.544], [6.549, 1.625, 4.653], [8.745, 2.424, 0.194], [1.6, 8.168, 4.968], [2.703, 2.048, 1.743], [1.207, 3.03, 9.291], [9.793, 8.043, 7.181], [7.572, 8.041, 3.338], [3.663, 6.021, 10.468], [3.356, 5.726, 2.678], [0.382, 10.593, 10.605], [9.557, 10.701, 5.521]]}}, "structure_relaxed_by_dft": {"cubic_cell_side_angstrom": 10.842, "positions_angstrom": {"Hf": [[6.707, 9.269, 6.299], [4.245, 2.166, 7.619], [6.245, 6.587, 8.467], [0.935, 5.261, 5.898], [1.735, 10.588, 7.525], [4.636, 9.519, 8.82]], "In": [[7.84, 5.469, 5.761], [5.372, 3.398, 10.549], [7.901, 10.411, 9.38], [7.477, 2.281, 7.595], [8.703, 7.365, 10.642], [0.181, 7.446, 2.315], [0.233, 4.598, 1.046], [4.046, 3.48, 4.702], [3.762, 0.087, 4.451], [1.322, 7.619, 9.054], [9.567, 4.997, 8.43], [8.867, 10.584, 1.977], [6.956, 4.878, 2.478], [5.709, 8.155, 0.664], [2.733, 9.316, 1.506], [9.305, 2.821, 3.805], [4.648, 6.596, 5.517], [1.14, 1.877, 4.834]], "O": [[10.118, 7.07, 8.949], [1.468, 7.121, 6.802], [1.14, 8.647, 0.206], [7.734, 7.454, 7.016], [0.598, 4.146, 7.668], [8.389, 3.982, 7.078], [4.883, 9.997, 10.804], [7.41, 3.54, 4.141], [9.866, 6.069, 6.461], [5.076, 5.169, 3.692], [0.099, 3.651, 4.805], [1.659, 3.174, 0.409], [1.401, 8.954, 3.098], [5.833, 2.301, 8.859], [4.645, 7.523, 9.641], [10.028, 0.837, 3.786], [4.285, 4.757, 1.05], [7.021, 8.355, 9.714], [0.245, 9.518, 8.45], [6.095, 7.949, 4.721], [2.985, 1.902, 5.923], [3.284, 7.245, 4.13], [2.03, 0.302, 0.68], [3.644, 0.366, 8.083], [7.313, 1.017, 2.855], [7.831, 5.78, 9.397], [10.63, 8.928, 5.634], [2.536, 9.802, 5.739], [9.337, 9.505, 10.661], [9.559, 3.4, 1.858], [7.017, 6.809, 1.569], [7.159, 3.608, 0.751], [8.715, 1.578, 9.119], [5.643, 2.686, 6.16], [4.311, 10.178, 2.579], [5.095, 5.103, 9.361], [5.18, 8.187, 7.241], [2.668, 3.668, 3.035], [2.703, 9.06, 8.572], [6.281, 10.488, 8.013], [3.818, 7.354, 1.304], [4.518, 1.86, 0.883], [1.842, 5.726, 9.739], [8.666, 9.833, 7.257], [9.877, 6.274, 1.039], [3.156, 3.205, 8.841], [10.116, 0.982, 0.763], [2.153, 0.98, 3.323], [8.068, 9.52, 4.725], [10.186, 3.72, 10.058], [5.634, 10.771, 5.373], [7.351, 0.747, 0.329], [9.324, 8.637, 2.538], [0.63, 6.486, 4.268], [4.829, 1.872, 3.606], [8.137, 6.126, 3.842], [1.014, 1.091, 9.032], [5.938, 5.547, 6.717], [6.857, 9.426, 1.94], [0.308, 0.734, 6.348], [8.181, 1.37, 5.802], [1.634, 5.967, 1.723], [2.971, 4.96, 5.714]], "Sn": [[5.746, 0.358, 1.555], [6.541, 1.622, 4.615], [8.741, 2.408, 0.174], [1.609, 8.157, 4.962], [2.674, 2.011, 1.69], [1.23, 3.089, 9.247], [9.711, 8.007, 7.187], [7.564, 8.016, 3.329], [3.627, 5.976, 10.462], [3.337, 5.692, 2.69], [0.356, 10.488, 10.444], [9.546, 10.677, 5.509]]}}, "run_times": ["melt and quench on the learned potential PET-MAD-S 1.6 (with VASP's single points, to correct its pressure), 6 runs (96 to 104 atoms): 2,951 to 5,068 s each on 16 vCPUs (AMD EPYC, Intel Xeon).", "r²SCAN+rVV10 relaxation in VASP, 6 runs (96 to 104 atoms): 871 to 4,294 s each on 16 vCPUs (AMD EPYC, Intel Xeon).", "r²SCAN response to a field in VASP, 4 runs (99 to 104 atoms): 1,891 to 3,932 s each on 16 vCPUs (AMD EPYC).", "r²SCAN+rVV10 force constants in VASP, 4 runs (99 to 104 atoms): 902 to 1,870 s each on 16 vCPUs (AMD EPYC, Intel Xeon).", "r²SCAN+rVV10 elastic constants in VASP, 6 runs (96 to 104 atoms): 1,676 to 3,071 s each on 16 vCPUs (AMD EPYC, Intel Xeon).", "HSE06 levels in VASP, 4 runs (99 to 104 atoms): 277 to 340 s each on 16 vCPUs (AMD EPYC).", "r²SCAN optical spectrum in VASP, 4 runs (99 to 104 atoms): 1,503 to 2,597 s each on 16 vCPUs (AMD EPYC)."]}